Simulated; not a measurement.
{"formula": "La2Ru2Si", "space_group": "C2/c", "property": "electric field gradients and quadrupole couplings", "method": {"name": "r²SCAN", "program": "dft", "known_error": "In our tests on 74 crystals, 83 quadrupole couplings of various elements lay typically 10% from the measured ones, and within 25% four times in five, though small ones can be far off."}, "notes": ["The gradients are for atoms at rest. Vzz is the tensor's principal value of largest size. A coupling is the size of eQVzz/h, for the isotope's tabulated quadrupole moment Q (Stone, IAEA, INDC(NDS)-0833, 2021)."], "caution": "Some of these results are doubtful; see the notes after them.", "structure": {"cell": {"a": 10.092, "b": 5.995, "c": 7.612, "beta": 110.16}, "sites": [["La", "8f", 0.1508, 0.1446, 0.1556], ["Ru", "8f", 0.1256, 0.3522, 0.5295], ["Si", "4e", 0, 0.5753, 0.25]], "relaxed_in": "r²SCAN", "starting_structure": "a calculated one from the Alexandria database"}, "values": {"sites": {"La": {"Vzz_1e21_V_per_m2": -19.1, "asymmetry": 0.75, "Vzz_axis": "at 82° to its shortest bond (to Ru)", "isotope": "139La", "quadrupole_coupling_size_MHz": 95.1, "highest_NQR_line_MHz": 19.2}, "Ru": {"Vzz_1e21_V_per_m2": 14.1, "asymmetry": 0.83, "isotope": "101Ru", "quadrupole_coupling_size_MHz": 157, "highest_NQR_line_MHz": 42.7}, "Si": {"Vzz_1e21_V_per_m2": -3.14, "asymmetry": 0.65}}}, "ground_state": {"method": "r²SCAN", "program": "dft", "energy_above_hull_meV_per_atom": 82, "magnetic_order": "none"}, "notes_on_the_results": {"notes": ["At Ru and Si, a coarser mesh of k-points may change the gradient by up to a quarter, or by 0.04 × 10²¹ V/m² where it is small.", "Where the asymmetry is near 1, Vzz's sign and axis say little."]}, "run_times": {"this_property": ["r²SCAN single point with electric field gradients, 2 runs (10 atoms): 13 s (810 k-points) and 28 s (1,920 k-points) on 16 vCPUs (AMD EPYC)."]}}